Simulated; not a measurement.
{"fragment": "Rh(EtCp)(chd)", "formula": "RhC13H17", "covered_by": "NH*, 14 in the cell, or 7.9 a nm²", "abbreviations": {"EtCp": "ethylcyclopentadienyl, C7H9", "chd": "1,3-cyclohexadiene, C6H8"}, "face": "Rh(211)", "about": "Part of a network of reactions for the thermal atomic layer deposition of Rh on itself. The slab was cut from the crystal at rev-vdW-DF2's lattice (a = 3.811 Å), and is 8.4 Å thick, with its lowest 50% of atoms held. It has (111) terraces three atoms wide, between (100) steps. In rev-vdW-DF2's tests of this slab with Cl, CO and an adatom, a finer k-mesh than the energies' moved an energy of adsorption by up to 0.02 eV (1.3%), a wider cell (where the site was the same) by 0.006 eV (0.4%), and more held layers by 0.03 eV (1.7%), where the percentages are of those energies' mean size. The clean slab has no moment in rev-vdW-DF2, but r²SCAN+rVV10 has a magnetic state that is 2 meV an atom lower, which isn't used.", "method": "Plane-wave PAW DFT in our DFT code. rev-vdW-DF2 made the structures and vibrations, from starts that learned potentials proposed, and r²SCAN+rVV10, optB88-vdW and RPBE are single points on those structures. optB88-vdW is close kin to rev-vdW-DF2, so their agreement shows little. RPBE has no dispersion, so it binds large fragments too weakly, to the slab and to each other. A star marks what is adsorbed. Energies are electronic, with no zero-point energy unless they say so. PET-MAD ran with D3 dispersion. The slab is Rh120, with its lowest 60 atoms held, in a cell of 1.78 nm² by 27.5 Å, with a dipole correction. Its k-mesh is 2×2 shifted for structures and 2×2 shifted for energies, which are extrapolated from a Gaussian smearing of 0.2 eV. Each energy had a search for lower electronic states. rev-vdW-DF2's also tested for a magnet, and the other methods have spin only where it found one. In a bond or a structure the slab's atoms are marked (s) and the layer's (l), and z is from the slab's highest atom under the layer alone. Atoms count as bonded within 1.22 times the sum of their covalent radii plus 0.1 Å, and hollows of different stacking aren't told apart. Wavenumbers are with the slab held still, so by the reduced mass the stretch of a bond to one of its atoms is too low, by up to about half where that atom is much the lighter. The layer is held still too, so the stretch of a heavy atom's bond to one of its light atoms can be several times too low. The layer's copies are spectators, and whatever the equation names is added to them. Every structure has that same count, which stay whole on the slab but are arranged anew, and its energy is taken against the layer alone, as its own search arranged it, which needn't be the lowest way. What is added can squeeze the spectators into the rest of a small cell, which can cost more than on a wide face at this coverage. Only a metal atom that is added, bare or in a complex, may bond to spectators, and not if one of its ligands is their like. Any other bond to one counts as another species, and so as another step. Whether such a layer would form, or last at a process's temperature, isn't tested here.", "the_layer_alone_in_rev-vdW-DF2": {"copies_by_their_bonds": {"N to 3 Rh": 10, "N to 4 Rh": 4}}, "known_errors": ["Against 9 binding energies of H, O and small molecules on Ru, Rh and Ir, derived from measurements, the mean absolute error was 0.33 eV (29% of the mean size) in rev-vdW-DF2, 0.49 (43%) in r²SCAN+rVV10, 0.33 (29%) in optB88-vdW and 0.29 (25%) in RPBE. In rev-vdW-DF2, all of them were too strong. RPBE's error is mostly that of NH₃ and two alkanes, which it binds too weakly or not at all. In rev-vdW-DF2, 7 differences between them of over 0.2 eV (0.61 on average) were 25% off, and 100% had the right sign. So rev-vdW-DF2 missed our pass mark (0.2 eV and 25%, with differences under 50% off and 85% right in sign). Trends between faces are barely tested. No measured case had a halogen, a precursor or a large ligand, or was on Mo or a compound.", "In all 26 whole reactions that were checked against tabulated enthalpies (of metal halides, carbonyls and RuO₄), all four methods put the way from the gaseous precursor to the film too far uphill, by a mean 1.6 to 1.9 eV a molecule (47% to 57% of the mean size). Their spread doesn't show this error, and how it's shared among the steps is unknown.", "That check is of clean faces. Among spectators only two values were checked, water's binding among O on Ru and CO's barrier to burning among O on Rh (with 0.44 of a layer, against the measured 0.5), and the mean absolute error was 0.18 eV (20% of the mean size) in rev-vdW-DF2, 0.33 (37%) in r²SCAN+rVV10, 0.18 (21%) in optB88-vdW and 0.27 (30%) in RPBE. These are too few for a pass.", "A lower arrangement may exist. A fragment that is no step's reactant has seldom had such a start.", "Of 161 random states and tops on covered faces, a search twice as long from another seed found one lower by over 0.1 eV for 29 (18%), by 1.12 eV at most, and only a higher one for 25. It found one for 1 of the 2 that had none.", "In 14 random cases with no spin in the narrower cells, VASP's r²SCAN+rVV10 gave the saddles' heights over their two ends within 0.008 eV of this program's on average (1.0% of their mean size), and 0.04 eV at worst."], "search": "The learned potential PET-MAD relaxed 56 starts, and then 48 changes to the lowest. The starts brought the free molecule down onto the layer or into a hole in it, or took its poses from the clean face, so a lower form may lie behind a barrier. Some were set aside, as two spectators came within bonding distance (14 starts). Another learned potential relaxed the lowest again. DFT relaxed 5 of the proposed structures.", "reaction": "Rh(EtCp)(chd)(g) → Rh(EtCp)(chd)*", "its_energy_eV": {"covered": {"rev-vdW-DF2": -1.04, "r²SCAN+rVV10": -1.39, "optB88-vdW": -1.19, "RPBE": 0.82, "range": "2.21 eV, 199% of their mean size (0.35 eV without RPBE)", "signs": "differ, but only by RPBE's"}, "clean": {"rev-vdW-DF2": -3.63, "r²SCAN+rVV10": -4.24, "optB88-vdW": -3.56, "RPBE": -0.45}}, "rise_from_the_clean_face_eV": {"rev-vdW-DF2": 2.59, "r²SCAN+rVV10": 2.85, "optB88-vdW": 2.37, "RPBE": 1.26, "range": "1.59 eV, 70% of their mean size (0.48 eV without RPBE)", "signs": "agree"}, "in_rev-vdW-DF2": {"bonded": "no bond to the slab", "bonded_on_the_clean_face": "Rh to 5 Rh; C to 1 Rh (×4); C to 2 Rh", "bonds_to_the_slab_Å": "none, and the nearest contact is 2.47 Å", "own_bonds_Å": {"C2–C6": 1.53, "Rh1–C9": 2.27, "C6–C9": 1.5, "Rh1–C10": 2.32, "C9–C10": 1.44, "Rh1–C12": 2.28, "C10–C12": 1.42, "Rh1–C14": 2.19, "C12–C14": 1.43, "Rh1–C16": 2.21, "C9–C16": 1.44, "C14–C16": 1.44, "Rh1–C18": 2.13, "Rh1–C20": 2.12, "C18–C20": 1.43, "Rh1–C22": 2.14, "C20–C22": 1.43, "C22–C24": 1.51, "C24–C27": 1.54, "Rh1–C30": 2.17, "C18–C30": 1.43, "C27–C30": 1.51}, "bader_charge_e": -0.04, "bader_charges_e": {"Rh1": 0.43, "C2": 0.04, "C6": 0.06, "C9": -0.09, "C10": -0.13, "C12": -0.1, "C14": -0.1, "C16": -0.12, "C18": -0.12, "C20": -0.1, "C22": -0.07, "C24": 0.06, "C27": 0.06, "C30": -0.09}, "work_function_eV": {"the_layer_alone": 3.48, "with_it": 3.63}, "wavenumbers_cm-1": "26 35 36 44 55 60 67 91 110 114 135 166 208 243 265 307 342 352 379 399 409 442 514 554 574 591 614 644 767 777 784 792 810 821 835 845 852 868 883 889 896 921 968 984 1000 1005 1008 1036 1037 1042 1049 1057 1098 1121 1163 1193 1213 1218 1244 1253 1296 1303 1310 1343 1356 1363 1386 1389 1408 1410 1424 1436 1439 1447 1449 1455 2872 2888 2896 2914 2932 2943 2949 2969 3003 3009 3019 3026 3058 3059 3106 3129 3144", "to_the_nearest_spectators_Å": ["H11–H(l) 2.37", "Rh1–H(l) 2.65", "H21–N(l) 2.70"], "structure_Å": "Rh1 0.00 0.00 3.50; C2 3.09 2.07 4.39; H3 2.85 1.99 5.47; H4 3.23 1.05 4.01; H5 4.04 2.61 4.30; C6 1.99 2.79 3.62; H7 2.27 2.87 2.55; H8 1.91 3.83 3.99; C9 0.62 2.17 3.72; C10 -0.36 2.13 2.67; H11 -0.20 2.45 1.63; C12 -1.58 1.62 3.20; H13 -2.49 1.46 2.64; C14 -1.36 1.33 4.58; H15 -2.10 0.94 5.28; C16 -0.01 1.70 4.92; H17 0.44 1.65 5.91; C18 0.69 -1.63 2.31; H19 0.77 -1.56 1.22; C20 -0.55 -1.97 2.95; H21 -1.45 -2.15 2.37; C22 -0.50 -1.89 4.38; H23 -1.46 -1.92 4.91; C24 0.68 -2.44 5.16; H25 0.65 -2.05 6.18; H26 0.57 -3.54 5.25; C27 2.00 -2.08 4.47; H28 2.65 -1.50 5.15; H29 2.58 -2.99 4.20; C30 1.74 -1.27 3.21; H31 2.63 -0.84 2.75; H(l) 0.36 4.75 1.45; H(l) 1.66 0.84 1.61; N(l) -3.54 -2.87 0.81"}, "notes": ["Rh(EtCp)(chd)* is bound differently on the clean face (Rh to 5 Rh; C to 1 Rh (×4); C to 2 Rh), so the two faces' values are of unlike states."], "doubts": ["Some of these results are doubtful; see the notes after them."], "notes_on_the_results": {"doubts": ["Rh(EtCp)(chd)* on the clean face has a ring that lies on the slab, and holds its Rh by only one carbon, so it's well on the way to splitting."]}, "run_times": ["a search for a fragment's layers with the learned potential PET-MAD (200 atoms): 6,459 s on 16 vCPUs (Intel Xeon).", "anneals by molecular dynamics, and relaxations with a learned potential, and not DFT (148 atoms): 104 s on one shared H100.", "relaxations with a learned potential, and not DFT, 2 runs (148 to 179 atoms): 1 to 2 s each on one shared H100.", "rev-vdW-DF2 relaxation of a slab in our DFT code, 9 runs (148 to 179 atoms): 178 to 2,085 s each on 16 vCPUs (AMD EPYC, Intel Xeon).", "rev-vdW-DF2 single point on a slab in our DFT code, with a search for lower electronic states, 5 runs (148 to 179 atoms): 104 to 822 s each on 16 vCPUs (AMD EPYC, Intel Xeon).", "a search for a fragment's poses with the learned potential PET-MAD (151 atoms): 2,870 s on 16 vCPUs (Intel Xeon).", "a search for a fragment's poses among spectators with the learned potential PET-MAD (179 atoms): 3,174 s on 16 vCPUs (Intel Xeon).", "r²SCAN+rVV10 single point on a slab in our DFT code, with a search for lower electronic states, 3 runs (148 to 179 atoms): 378 to 503 s each on 16 vCPUs (AMD EPYC, Intel Xeon).", "optB88-vdW single point on a slab in our DFT code, with a search for lower electronic states, 3 runs (148 to 179 atoms): 126 to 150 s each on 16 vCPUs (AMD EPYC, Intel Xeon).", "RPBE single point on a slab in our DFT code, with a search for lower electronic states, 3 runs (148 to 179 atoms): 94 to 335 s each on 16 vCPUs (AMD EPYC, Intel Xeon).", "rev-vdW-DF2 force constants of an adsorbate by finite differences in our DFT code, 6 runs (179 atoms): 1,782 to 3,973 s each on 16 vCPUs (AMD EPYC, Intel Xeon).", "rev-vdW-DF2 relaxation with a molecule's height held in our DFT code, with the learned potential PET-MAD choosing the steps (179 atoms): 2,280 s on 16 vCPUs (Intel Xeon)."]}